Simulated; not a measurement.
{"formula": "Mg2NiSbO6", "space_group": "P2_1/m", "property": "effective masses", "method": {"name": "r²SCAN+U without spin–orbit coupling or phonons, as the bare bands' conductivity masses, averaged over each edge's carriers at 300 K", "program": "The DFT code and BoltzTraP2 26.3.1", "known_error": "We have no test on magnets, whose masses depend strongly on the functional and the U."}, "notes": ["A carrier's mass is the harmonic mean over directions.", "The distance to the next band is the least at one k-point, among the states within 0.1 eV of the edge.", "A density-of-states mass is that of one band with both spins which would hold as many carriers.", "Spin–orbit coupling on its heavy atoms can change the masses markedly.", "The moments are held in their order, which a real crystal may have lost at 300 K. Another order, even of nearly the same energy, can halve or double a heavy mass.", "These masses can depend strongly on the U, and with the same U two codes differed by a quarter in one of our tests. Real carriers in such a crystal may hop as small polarons, which are left out.", "Coordinates of k are in the reciprocal axes of the conventional cell.", "The remaining notes are on the crystal's structure and ground state.", "In our tests on oxides, the gap in r²SCAN with a U missed measured ones by 0.5 eV on average, and was about as often too wide as too narrow.", "r²SCAN+U can choose the wrong magnetic order, or give one to a crystal that really has none."], "caution": "Some of these results are doubtful; see the notes after them.", "values": {"electron_mass_mₑ": 1.3, "electron_masses_by_direction_mₑ": {"along b": 0.71, "at 15° from [101]": 1.3, "at 16° from [10−1]": 6.4}, "electron_density_of_states_mass_mₑ": 1.1, "effective_density_of_conduction_states_at_300_K_per_cm3": 2.9e+19, "conduction_bottom_at": "zone-boundary point k = (0, 0, 0.5)", "distance_to_the_next_conduction_band_of_its_spin_eV": 1.23, "distance_to_the_conduction_bottom_of_the_other_spin_eV": 2.04, "hole_mass_mₑ": 2.6, "hole_masses_by_direction_mₑ": {"at 11° from [10−1]": 1.7, "at 12° from [101]": 3.2, "along b": 3.8}, "hole_density_of_states_mass_mₑ": 1.9, "effective_density_of_valence_states_at_300_K_per_cm3": 6.5e+19, "valence_top_at": "Γ", "distance_to_the_next_valence_band_of_its_spin_eV": 0.01, "distance_to_the_valence_top_of_the_other_spin_eV": 0.23}, "structure": {"cell": {"a": 5.181, "b": 7.408, "c": 5.278, "beta": 94.21}, "sites": [["Mg", "2e", 0.025, 0.25, 0.5732], ["Mg", "2e", 0.5248, 0.25, 0.0314], ["Ni", "2a", 0, 0, 0], ["Sb", "2d", 0.5, 0, 0.5], ["O", "2e", 0.6329, 0.25, 0.4228], ["O", "2e", 0.8868, 0.25, 0.9276], ["O", "4f", 0.1678, 0.0626, 0.3176], ["O", "4f", 0.3342, 0.0696, 0.804]], "relaxed_in": "r²SCAN+U (U = 2.4 eV on Ni)", "starting_structure": "a calculated one from the Alexandria database"}, "ground_state": {"method": "r²SCAN+U", "program": "dft", "energy_above_hull_meV_per_atom": 128, "magnetic_order": "ferromagnetic", "kind_of_order_is_decided_in_this_method": false}, "notes_on_the_results": {"notes": ["The gap of these bands, 0.26 eV, is well under HSE06's, 1.41, but HSE06 can overstate the gaps of such compounds, so either may be the nearer.", "The real crystal may be a metal, without these band edges.", "The remaining notes are on the crystal's structure and ground state.", "The magnetic order is undecided, since the lowest states are too close to rank with confidence.", "The gap depends on the order: in r²SCAN+U and on the same k-points, another state, with opposed spins and no net moment, has a gap that is 0.07 eV wider."]}, "run_times": {"this_property": ["r²SCAN+U single point with band energies, 5 runs (20 atoms, 192 k-points, spin-polarised): from 22 s (bands at 86 k-points) to 58 s (bands at 320 k-points) on 16 vCPUs (AMD EPYC), summing to 3.6 min.", "BoltzTraP2, band interpolation and Boltzmann transport (20 atoms, 9 bands, 600 irreducible k-points): 7 s on 4 vCPUs (Intel Xeon).", "Together these used 58 vCPU-minutes."]}}